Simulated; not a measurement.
{"formula": "Cu2AuZn2", "space_group": "P4/mbm", "property": "plasma frequency and Fermi velocity", "method": {"name": "r²SCAN", "program": "The DFT code and BoltzTraP2 26.3.1", "known_error": "In our tests on 28 metals, its plasma frequencies missed the measured ones by 13% in the median and were mostly too high, most of all in the magnets Fe and FeSn, at 1.7 and 2.6 times the measured."}, "notes": ["BoltzTraP2 interpolated the bands from 2471 irreducible k-points. The sums over the Fermi surface are at 300 K, without spin–orbit coupling. The plasma frequency is Drude's, unscreened. All electrons are taken to have one mean free path λ, which isn't calculated. Correlations that make electrons heavier are left out."], "structure": {"cell": {"a": 6.98, "c": 2.799}, "sites": [["Cu", "4g", 0.126, 0.626, 0], ["Au", "2a", 0, 0, 0], ["Zn", "4h", 0.3303, 0.8303, 0.5]], "relaxed_in": "r²SCAN", "starting_structure": "a calculated one from the Alexandria database"}, "values": {"plasma_frequency_eV": 6.76, "rms_fermi_velocity_1e5_m_per_s": 9.67, "resistivity_times_mean_free_path_1e-16_ohm_m2": 11.2, "lowest_plasma_frequency_eV": 6.57, "highest_plasma_frequency_eV": 7.12, "resistivity_times_mean_free_path_along_best_axis_1e-16_ohm_m2": 9.21, "resistivity_times_mean_free_path_along_worst_axis_1e-16_ohm_m2": 12.5}, "ground_state": {"method": "r²SCAN", "program": "dft", "energy_above_hull_meV_per_atom": 67, "magnetic_order": "none"}, "notes_on_the_results": {"notes": ["The plasma frequency is 6.57 eV in the ab plane and 7.12 along c, with a root mean square of 6.76. On their own k-mesh, these sums have 0.25 states per eV and atom at the Fermi level.", "The resistivity times λ is 12.5 × 10⁻¹⁶ Ω m² in the ab plane and 9.21 along c, with a harmonic mean of 11.2.", "The remaining notes are on the crystal's structure and ground state.", "Another structure of this formula, one from Alexandria in space group C2/m, lies 57 meV per atom below the crystal."]}, "run_times": {"this_property": ["r²SCAN single point with band energies (10 atoms, 350 k-points, bands at 72 k-points): 24 s on 4 vCPUs (Intel Xeon).", "r²SCAN single point with band energies, 10 runs (10 atoms, 350 k-points): from 13 s to 41 s (both of those: bands at 320 k-points) on 16 vCPUs (Intel Xeon), summing to 3.8 min.", "BoltzTraP2, band interpolation and Boltzmann transport, 5 runs (10 atoms, 5 bands): from 10 s (72 irreducible k-points) to 48 s (2,471 irreducible k-points) on 4 vCPUs (Intel Xeon), summing to 94 s.", "Together these used 69 vCPU-minutes."]}}